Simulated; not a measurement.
{"formula": "YHf2P3", "space_group": "Immm", "property": "orbital make-up of the electronic states", "method": {"name": "r²SCAN, with Löwdin's projections of the states", "program": "our DFT code", "known_error": "In our tests on 61 crystals, our DFT code and VASP agreed within 0.05 eV on a centre and 1 point on a share nine times in ten, but another choice of orbitals often changes a share by 10 to 60% of itself, and typically moves a centre by 0.1 eV, or by 0.3 for an early metal's d and 0.7 for a metal's p."}, "notes": ["Our DFT code projects the states on free atoms' orbitals, made orthogonal by Löwdin's method, and our own script averages over energy, so counts and shares are approximate.", "A shell's centre is the mean energy of the middle 80% of its filled states, over all its element's atoms, and its marks are the means around their 10% and 90% points. Its count includes its share of the bonds, so a formally empty shell has one too.", "Energies are from the Fermi level, and states are counted down to −17 eV. A shell may have gaps between its marks, so its centre is a mean and needn't be a level. Weight in a distant band can pull a mark far out, and the centre too.", "Densities of states are of both spins, and are converged to about 5%, except beside narrow peaks and in dips. Those at the Fermi level are averaged over about 0.1 eV, so beside a steep edge they take in its tail.", "The rest of the states lies in shells that aren't named, such as most elements' outer s, or in no orbital, as between the atoms. Most metals' empty p shells aren't projected on, so their neighbours' counts and shares take in part of that weight.", "The d shell of Y is wide enough to take in part of the neighbours' states, so its weight in the filled states and at the Fermi level can be too high.", "These states are calculated without spin–orbit coupling, which would split Hf 5d."], "values": {"filled_shells": {"Y 4d": {"electrons_per_atom": 2.2, "centre_eV": null, "lower_mark_eV": null, "upper_mark_eV": -1.0}, "Hf 5d": {"electrons_per_atom": 3.0, "centre_eV": null, "lower_mark_eV": null, "upper_mark_eV": -0.7}, "P 3p": {"electrons_per_atom": 3.9, "centre_eV": -4.02, "lower_mark_eV": -5.8, "upper_mark_eV": -2.4}}, "states_at_the_fermi_level_per_eV_per_atom": 0.32, "mean_states_per_eV_per_atom_in_ranges_from_the_fermi_level": {"−1.5 to 0 eV": 0.21, "−0.3 to 0 eV": 0.3, "0 to 0.3 eV": 0.37, "0 to 1.5 eV": 0.53}, "shares_at_the_fermi_level_percent": {"Hf 5d": 59, "Y 4d": 17, "P 3p": 16, "the rest": 8}, "states_at_the_fermi_level_per_eV_per_atom_of_its_element": {"Y 4d": 0.32, "Hf 5d": 0.57, "P 3p": 0.1}}, "structure": {"cell": {"a": 3.783, "b": 5.367, "c": 11.371}, "sites": [["Y", "2a", 0, 0, 0], ["Hf", "4i", 0, 0, 0.3386], ["P", "2d", 0.5, 0, 0.5], ["P", "4j", 0.5, 0, 0.1769]], "relaxed_in": "r²SCAN", "starting_structure": "a calculated one from the Alexandria database"}, "ground_state": {"method": "r²SCAN", "program": "our DFT code", "energy_above_hull_meV_per_atom": 60, "magnetic_order": "none"}, "notes_on_the_results": {"notes": ["Part of Y 4d lies far down, among the s bands, which pull its lower mark down to −10.5 eV, and can pull its centre too, which comes out at −4.16 eV, so neither is given as a value.", "Part of Hf 5d lies far down, among the s bands, which pull its lower mark down to −9.4 eV, and can pull its centre too, which comes out at −3.90 eV, so neither is given as a value.", "Within 1.5 eV of the Fermi level the density of states, per eV and atom and averaged over about 0.1 eV, is highest (0.67) at +1.30 eV. Within 1.5 eV of the Fermi level it is lowest (0.12) at the lower end of that range."]}, "run_times": {"this_property": ["Our DFT code, r²SCAN single point with density of states (6 atoms, 10×10×10 k-mesh, 18×18×18 k-mesh for the density of states): 17 s on 16 vCPUs (AMD EPYC)."]}}